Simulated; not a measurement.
{"formula": "AgCrZrS4", "space_group": "Cm", "property": "altermagnetism and spin splitting", "method": {"name": "r²SCAN", "program": "dft", "known_error": "Its classing of a given order agreed with a second analysis for all 137 antiferromagnets in our tests, so it is as sure as the calculated order and structure."}, "notes": ["The remaining notes are on the crystal's structure and ground state.", "r²SCAN can choose the wrong magnetic order, or give one to a crystal that really has none."], "caution": "The crystal's structure or ground state is in some doubt; see the notes after the results.", "structure": {"cell": {"a": 14.326, "b": 3.622, "c": 6.151, "beta": 116.84}, "sites": [["Ag", "2a", 0, 0, 0], ["Cr", "2a", 0.2551, 0, 0.2887], ["Zr", "2a", 0.7476, 0, 0.7628], ["S", "2a", 0.1347, 0, 0.4777], ["S", "2a", 0.3605, 0, 0.0692], ["S", "2a", 0.6476, 0, 0.0212], ["S", "2a", 0.8624, 0, 0.5465]], "relaxed_in": "r²SCAN", "starting_structure": "a calculated one from the Materials Project"}, "values": {"is_altermagnet": false, "largest_spin_moment_within_a_sphere_μB": 2.76}, "ground_state": {"method": "r²SCAN", "program": "dft", "energy_above_hull_meV_per_atom": 32, "magnetic_order": "antiferromagnetic"}, "notes_on_the_results": {"notes": ["In the calculated order, spins are parallel out to 3.62 Å, and opposed in all of the Cr–Cr pairs at 6.15 Å and in all at 7.14 Å. The real crystal's pattern can be another.", "It isn't an altermagnet, since a translation takes one spin's atoms to the other's, which makes the two spins' bands the same at every k-point. None of the orders that were searched is one.", "The remaining notes are on the crystal's structure and ground state.", "Another structure of this formula, one from the Materials Project in space group Imma, lies 26 meV per atom below the crystal.", "Without a U, the gap in r²SCAN of a compound with moments on an open d shell can be several times too narrow."]}}